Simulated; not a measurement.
{"property": "capture of carriers at a defect's level", "host": "wurtzite AlN", "formula": "AlN", "space_group": "P6_3mc", "defect": "vanadium (V, which isn't a vacancy) on a site of Al", "symbol": "V_Al", "level": "(0/-1)", "series": ["Capture at the levels of V_Al in wurtzite AlN", "Capture at the (0/-1) level of V_Al in wurtzite AlN, alone and with a neighbouring defect", "Capture at the (0/-1) level of defects on a site of Al in wurtzite AlN", "Capture at the (0/-1) level of V on a cation's site, in several hosts"], "method": "Every value is calculated by DFT, and not measured, in our plane-wave PAW DFT code. Each is under its method's name: the screened hybrid HSE06; DD-r²SCAN, which is r²SCAN with a share of 1/ε∞ = 0.236 of unscreened exact exchange; the middle-range hybrid HISS; or plain r²SCAN, whose gap is too narrow. The cell has 160 sites, on r²SCAN's lattice, with one mean-value k-point and smooth cutoffs centred on 480 eV (HSE06 and HISS) and 510 eV (DD-r²SCAN and r²SCAN). Each charge's start came from a search of many sites, shapes and spins in r²SCAN and HSE06. HSE06 relaxed those starts. To find two states that a downhill path joins, one charge's structure is then given the other charge and relaxed. Each method relaxed both states at those spins, and followed each along the line through the minima, with closed shells kept unpolarised. Lower electronic states were searched for at both minima's structures, and not at the other points. The points take a looser SCF tolerance than the default, which moved a test's energy by under 0.2 meV. Where the carrier leaves its orbital on the defect, the difference of the two curves is extended as a straight line. Levels have Kumagai and Oba's correction (Phys. Rev. B 89, 195205), and count from that method's own band edges. The ions beyond the cell are added, as a second vibration that a point charge displaces, to the relaxation energies, Huang–Rhys factors, light, barriers and cross-sections. Cross-sections follow Alkauskas, Yan and Van de Walle (Phys. Rev. B 90, 075202), on each method's anharmonic curves. All take HSE06's electron–phonon coupling with the bands within 26 meV of the edge, uncorrected for the cell's charge, and a point charge's Sommerfeld factor at HSE06's harmonic mean mass. That analysis is by our own code. There is no spin–orbit coupling, dispersion term, vibrational entropy or narrowing of the gap by vibrations.", "lab_check": {"result": "This kind missed most of the marks that were set before it was compared with measurements. Only its levels passed. The figures are HSE06's, mostly for Si, Ge and GaN, and no gate oxide or silicon nitride was checked.", "levels": "Passed in HSE06 and DD-r²SCAN, and missed in the other two. 55 of 57 were found, and missed by 0.13 eV on average (10% of the gap), and by up to 0.67. DD-r²SCAN's missed by 0.13, HISS's by 0.18 and r²SCAN's by 0.28. Differences within a host missed by 0.14 eV, which is 90% of their mean size, though those over 0.2 eV had the right sign in 93% of pairs. The only three in oxides (Ga₂O₃ and ZnO) were all about 0.4 eV too shallow (34 to 71% of their depth). HSE06's gaps of GaN and AlN are 8% too narrow, and the other hybrids' 5 to 16% too wide. Oxides' gaps may be further off.", "relaxation_energies": "Missed. 20 were too large by 0.17 eV on average (53% of the measured mean), as an offset and not a factor, and the other hybrids' were larger still. In GaN about 0.07 eV of that comes from how the measured ones are defined. Changes within a host were good to 28%, and those over 0.1 eV had the right sign in 96% of pairs. Ten phonon energies were 37% too low, largely as they leave out the ions beyond the cell.", "light": "Missed. All 16 energies were too low, by 0.45 eV on average (17%; DD-r²SCAN's missed by 12% and HISS's by 11%) and by up to 1.3 in ZnO, though changes over 0.2 eV within a host all had the right sign. Ten widths in GaN were within 11% on average, but their order was unreliable.", "cross_sections": "Missed badly. 30 of 44 got a value. The 16 that release under three times their relaxation energy were off by a median factor of 10, and by up to 10⁵. The other 14 were off by a median factor of about 6,000, and by up to 10¹⁰ or more, nearly all too low, as were all 7 at attractive centres.", "barriers": "Missed. The cross-sections' own had a value for only 11, which missed by 0.02 eV on average, or as much as their size. Of the 16 classical barriers on the curves, 8 were under 0.1 eV, and the rest were 0.12 to 2.3 eV. So a high barrier or a small cross-section here doesn't show that the real capture is slow."}, "known_error": "A random sample, of 69 levels of 25 defects, was repeated in HSE06 in a cell about twice as large, at one k-point. In gaps over 2 eV the levels moved by 0.3% of the gap on average, the relaxation energies by 1.5% of their mean and the barriers by 5% of theirs. In narrower gaps those were 1.3%, 7% and 27%, the last mostly in a few cases. Cross-sections typically moved under twofold, but at worst by over 10⁵ (in Ge). By the later, fuller set of those repeats, about one in nine distances between the minima, and one in seven Huang–Rhys factors, moved by 10% or more. Searching 26 crossings in all coordinates changed their barriers by about 20% of their mean, and lowered 5 by over 0.1 eV. In a small cell, VASP's HSE06 repeated 172 sums of the two relaxation energies to 0.3% of their mean in the wider gaps, and to 0.5% in the narrower. In one more it ended in another electronic state, and was 55% higher. A barrier that rests on an extended curve is rough. Searching 47 defects again, with three times the random moves, found a state that was over 0.1 eV lower at 5 of their 154 stable charges (3%), all in oxides.", "definitions": "Q is the mass-weighted distance along the straight line from the higher charge's minimum (x = 0) to the lower's (x = 1). A charge's relaxation energy is its energy at the other's structure above its own minimum. Its phonon energy is from the cell's curvature along Q about that minimum, and its Huang–Rhys factor counts the phonons in its relaxation. A barrier on the curves is the least classical energy at which the two states meet, with the carrier at its band's edge. Tunnelling or a crossing off the line can make a real activation energy far lower, and a repulsive centre's field adds to it. Marcus's is (released − λ)²/4λ, for the mean relaxation energy λ, where the two are within twofold. A capture is inverted if it releases more than the final charge's relaxation energy. Light's energies are vertical ones, between the level and that band's edge. They're given where they lie in the gap and both charges keep the carrier on the defect, and don't show that it glows. A width is at half height, for a Gaussian. It takes one vibration along the line for all those in the cell, and so is narrower than they would give wherever soft and stiff ones both take part. A cross-section is for direct capture by many phonons alone, into one final structure, and is the coefficient over √(3kT/m), with the density-of-states mass. It leaves out capture through excited or hydrogen-like states, other vibrations, Auger capture and light, so a real one can be far larger. The carrier is taken to be in its band, though many oxides trap holes by themselves. A host's atom between the sites, with an empty site beside it, has sometimes just swung aside by about 1 Å, with its bonds whole. A small v is a vacancy.", "band_gap_eV": {"HSE06": 5.59, "DD-r²SCAN": 6.65, "HISS": 6.62, "r²SCAN": 4.91}, "level_above_valence_band_eV": {"HSE06": 4.67, "DD-r²SCAN": 5.09, "HISS": 5.02, "r²SCAN": 4.19}, "distance_between_the_minima_u½Å": {"HSE06": 0.89, "DD-r²SCAN": 0.95, "HISS": 0.96, "r²SCAN": 0.86}, "longest_move_of_an_atom_Å": {"HSE06": 0.1, "DD-r²SCAN": 0.11, "HISS": 0.11, "r²SCAN": 0.1}, "part_of_each_relaxation_energy_from_ions_beyond_the_cell_eV": 0.2, "states": [{"charge": 0, "net_spin_μB": 2, "structure_in_HSE06": "One V lies on a 4-fold site of Al, with 4 N at 1.96 to 2.01 Å.", "relaxation_energy_eV": {"HSE06": 0.8, "DD-r²SCAN": 0.87, "HISS": 0.91, "r²SCAN": 0.74}, "phonon_energy_meV": {"HSE06": 82, "DD-r²SCAN": 82, "HISS": 84, "r²SCAN": 81}, "Huang_Rhys_factor": {"HSE06": 9.0, "DD-r²SCAN": 9.9, "HISS": 10.0, "r²SCAN": 8.4}}, {"charge": -1, "net_spin_μB": 3, "structure_in_HSE06": "One V lies on a 4-fold site of Al, with 4 N at 2.05 to 2.11 Å.", "relaxation_energy_eV": {"HSE06": 0.76, "DD-r²SCAN": 0.83, "HISS": 0.88, "r²SCAN": 0.7}, "phonon_energy_meV": {"HSE06": 75, "DD-r²SCAN": 74, "HISS": 76, "r²SCAN": 74}, "Huang_Rhys_factor": {"HSE06": 9.2, "DD-r²SCAN": 10.0, "HISS": 11.0, "r²SCAN": 8.5}}], "electron_capture": {"reaction": "V_Al(0) + e⁻ → V_Al(-1)", "centre": "neutral", "energy_released_eV": {"HSE06": 0.92, "DD-r²SCAN": 1.56, "HISS": 1.6, "r²SCAN": 0.72}, "barrier_rests_on_an_extended_curve_in": "HSE06 and HISS", "barrier_on_the_curves_eV": {"HSE06": 0.01, "r²SCAN": 0.0}, "Marcus's_barrier_eV": {"HSE06": 0.01, "DD-r²SCAN": 0.15, "HISS": 0.14, "r²SCAN": 0.0}, "emitted_light_eV": {"HSE06": 0.16, "DD-r²SCAN": 0.73, "HISS": 0.73}, "absorbed_light_that_frees_the_carrier_eV": {"HSE06": 1.72, "DD-r²SCAN": 2.43, "HISS": 2.51, "r²SCAN": 1.46}, "doubts_on_the_cross_section": "The coupling along the line is very weak, as it is where symmetry forbids it, so other vibrations, or a band just past the edge, may carry the capture.", "direct_multiphonon_cross_section_at_300_K_cm²": {"HSE06": 3.1e-18, "DD-r²SCAN": 3.1e-19, "HISS": 3.6e-19, "r²SCAN": 3.4e-18}, "its_range_among_the_hybrids_in_decades": 1.0, "in_HSE06": {"coupling_eV_per_u½Å": 0.0019, "coupling_taken_at": "V_Al(-1)", "Sommerfeld_factor_at_300_K": 1.0, "coefficient_at_300_K_cm³_per_s": 6.6e-11, "cross_section_cm²": {"150 K": 4.4e-18, "450 K": 2.5e-18}, "its_activation_energy_near_300_K_eV": -0.01}}, "hole_capture": {"reaction": "V_Al(-1) + h⁺ → V_Al(0)", "centre": "attractive", "energy_released_eV": {"HSE06": 4.67, "DD-r²SCAN": 5.09, "HISS": 5.02, "r²SCAN": 4.19}, "barrier_on_the_curves_eV": {"HSE06": "over 2.5", "DD-r²SCAN": "over 2.5", "HISS": "over 2.5", "r²SCAN": "over 2.5"}, "Marcus's_barrier_eV": {"HSE06": "over 2.5", "DD-r²SCAN": "over 2.5", "HISS": "over 2.5", "r²SCAN": "over 2.5"}, "emitted_light_eV": {"HSE06": 3.88, "DD-r²SCAN": 4.22, "HISS": 4.11, "r²SCAN": 3.45}, "its_width_at_0_K_eV": {"HSE06": 0.62, "DD-r²SCAN": 0.64, "HISS": 0.66, "r²SCAN": 0.6}, "absorbed_light_that_frees_the_carrier_eV": {"HSE06": 5.43, "DD-r²SCAN": 5.92, "HISS": 5.89, "r²SCAN": 4.89}, "doubts_on_the_cross_section": "In HSE06 the capture releases over three times its relaxation energy, where one vibration gives far too little, and other routes usually take over. The coupling along the line is very weak, as it is where symmetry forbids it, so other vibrations, or a band just past the edge, may carry the capture. The coupling is that of one of several orbitals of nearly the same energy, so the carrier's own may differ. An attractive centre often captures much faster through its hydrogen-like states.", "direct_multiphonon_cross_section_at_300_K_cm²": {"HSE06": "under 1e-24", "DD-r²SCAN": "under 1e-24", "HISS": "under 1e-24", "r²SCAN": "under 1e-24"}, "in_HSE06": {"coupling_eV_per_u½Å": 0.0031, "coupling_taken_at": "V_Al(0)", "Sommerfeld_factor_at_300_K": 16.0}}, "agreement_between_methods": {"the_level_lies": {"in the gap's upper half": "HSE06, DD-r²SCAN, HISS and r²SCAN"}, "the_lower_barrier_on_the_curves_is": {"the electron's": "HSE06, DD-r²SCAN, HISS and r²SCAN"}, "the_electron's_capture_is": {"inverted": "HSE06, DD-r²SCAN, HISS and r²SCAN"}, "the_hole's_capture_is": {"inverted": "HSE06, DD-r²SCAN, HISS and r²SCAN"}, "range_of_λ_among_the_hybrids_as_percent_of_its_mean": 14}, "atoms_in_HSE06": {"orbital_that_takes_the_carrier": "By Löwdin's projections at x = 0.5 and one k-point, which can make like atoms differ, it has 67% on V1 (mostly d) and 5% on N3 (mostly p), and 1% on the half of the atoms that is furthest from the defect.", "bonds_and_near_distances_that_change_most_Å_from_0_to_-1": ["N4–V1 2.005 → 2.112", "N1–V1 1.962 → 2.068", "N2–V1 1.962 → 2.055", "N3–V1 1.964 → 2.053", "N1–Al2 1.877 → 1.830", "Al1–N1 1.890 → 1.844"], "columns": "atom | place at x = 0, in Å from the defect's middle | move to x = 1, in Å | moments at x = 0 and 1, in μB | Bader charges likewise", "nearest_atoms": ["V1 | 0.00 0.00 0.00 | 0.01 -0.01 -0.01 | 1.76 2.43 | 1.73 1.40", "N1 | -1.63 0.94 -0.56 | -0.08 0.05 -0.04 | 0.03 0.07 | -2.29 -2.39", "N2 | 1.63 0.94 -0.56 | 0.08 0.05 -0.02 | 0.03 0.04 | -2.29 -2.39", "N3 | 0.00 -1.88 -0.56 | -0.01 -0.10 -0.02 | 0.03 0.04 | -2.29 -2.39", "N4 | 0.00 0.00 2.00 | 0.01 -0.01 0.09 | 0.03 0.05 | -2.31 -2.39", "Al1 | -1.57 0.91 -2.44 | -0.01 0.01 0.01 | 0.01 0.02 | 2.48 2.48", "Al2 | -1.57 2.71 0.06 | 0.01 -0.02 0.00 | 0.01 0.03 | 2.48 2.48"]}, "curves_in_HSE06": {"columns": "x | Q in u½Å | the cell's energy in eV above its own minimum, of V_Al(0) | of V_Al(-1). Brackets mark a point that the curve leaves out, as one charge's electrons are changing their state there or before it, and a dash one that wasn't obtained.", "points": ["-1.88 | -1.68 | 2.613 | –", "-1.41 | -1.25 | 1.413 | –", "-0.94 | -0.84 | 0.613 | –", "-0.47 | -0.42 | 0.149 | (1.211)", "0.00 | 0.00 | 0.000 | 0.558", "0.25 | 0.22 | 0.040 | 0.311", "0.50 | 0.45 | 0.155 | 0.137", "0.75 | 0.67 | 0.343 | 0.034", "1.00 | 0.89 | 0.598 | 0.000", "1.51 | 1.34 | 1.307 | 0.134", "2.08 | 1.85 | 2.380 | 0.588", "2.68 | 2.39 | 3.788 | 1.385", "3.34 | 2.98 | 5.585 | 2.580"]}, "host_crystal": {"primitive_cell_Å": ["3.1071 0.0000 0.0000", "-1.5536 2.6908 0.0000", "0.0000 0.0000 4.9789"], "supercell_matrix": [[-4, 0, 0], [1, -2, 2], [2, 5, 0]], "nearest_image_Å": 12.4, "means_over_directions_in_r²SCAN": {"optical_permittivity": 4.24, "static_permittivity": 8.23, "mean_longitudinal_optical_phonon_meV": 113}, "masses_of_one_band_and_valley_in_HSE06": {"electron": {"density_of_states": 0.3, "harmonic_mean": 0.3}, "hole": {"density_of_states": 1.6, "harmonic_mean": 0.64}}}, "run_times": ["HSE06 relaxation and search for lower electronic states in our DFT code, 3 runs (160 atoms): 18 to 39 s each on one H100.", "HSE06 in our DFT code: both charges' relaxations, the points of both curves, and the searches for lower electronic states (160 atoms): 212 s on one H100.", "HSE06 relaxation of the perfect supercell, and band edges in the primitive cell, in our DFT code (160 atoms): 16 s on one H200.", "HSE06 electron–phonon couplings with the band edges in our DFT code (160 atoms): 127 s on one H100.", "DD-r²SCAN in our DFT code: both charges' relaxations, the points of both curves, and the searches for lower electronic states (160 atoms): 265 s on one H100.", "DD-r²SCAN relaxation of the perfect supercell, and band edges in the primitive cell, in our DFT code (160 atoms): 17 s on one H200.", "HISS in our DFT code: both charges' relaxations, the points of both curves, and the searches for lower electronic states (160 atoms): 254 s on one H100.", "HISS relaxation of the perfect supercell, and band edges in the primitive cell, in our DFT code (160 atoms): 34 s on one H200.", "r²SCAN in our DFT code: both charges' relaxations, the points of both curves, and the searches for lower electronic states (160 atoms): 940 s on 32 vCPUs (AMD EPYC 9755).", "r²SCAN relaxation of the perfect supercell, and band edges in the primitive cell, in our DFT code (160 atoms): 12 s on one H200."]}